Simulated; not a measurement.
{"formula": "KAgAlF6", "space_group": "C2", "property": "band gap", "method": {"name": "HSE06, without phonons or spin–orbit coupling", "program": "dft", "known_error": "We have no test on such magnets, and in our tests on 44 magnetic insulators of 3d metals HSE06 missed the measured gap by 0.7 eV on average."}, "notes": ["The least direct gap is taken within one spin.", "Coordinates of k are in the reciprocal axes of the conventional cell.", "The remaining notes are on the crystal's structure and ground state.", "r²SCAN can choose the wrong magnetic order, or give one to a crystal that really has none."], "caution": "The crystal's structure or ground state is in some doubt; see the notes after the results.", "values": {"band_gap_eV": 2.57, "gap_type": "indirect", "valence_top_at": "zone-boundary point k = (0, 0, 0.5)", "conduction_bottom_at": "zone-boundary point k = (0, 1, 0.5)", "least_direct_gap_eV": 2.66, "least_direct_gap_at": "zone-boundary point k = (0, 1, 0.5)", "sizes_of_the_largest_moments_within_atomic_spheres_μB": {"Ag": 0.64}}, "structure": {"cell": {"a": 5.608, "b": 9.224, "c": 5.477, "beta": 91.62}, "sites": [["K", "2a", 0, 0, 0], ["Ag", "2b", 0, 0.6702, 0.5], ["Al", "2b", 0, 0.3336, 0.5], ["F", "4c", 0.1203, 0.4828, 0.6926], ["F", "4c", 0.1273, 0.2065, 0.7056], ["F", "4c", 0.2195, 0.834, 0.6692]], "relaxed_in": "r²SCAN", "starting_structure": "a calculated one from the Alexandria database"}, "ground_state": {"method": "r²SCAN", "program": "dft", "energy_above_hull_meV_per_atom": 51, "band_gap_eV": 0.77, "magnetic_order": "ferromagnetic", "kind_of_order_is_decided_in_this_method": false}, "notes_on_the_results": {"notes": ["Both edges belong to the minority spin.", "The remaining notes are on the crystal's structure and ground state.", "The magnetic order is undecided, since the lowest states are too close to rank with confidence."]}, "run_times": {"this_property": ["HSE06 single point with band energies (9 atoms, 63 k-points, bands at 5 k-points, spin-polarised): 24 s on 16 vCPUs (Intel Xeon)."]}}